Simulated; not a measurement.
{"formula": "CN", "space_group": "Pnnm", "property": "phonon spectrum", "method": {"name": "harmonic phonons by finite displacements in r²SCAN", "program": "The DFT code for the forces and phonopy 4.13 for the interpolation, with our own scripts for the force constants and sums", "known_error": "In our tests of r²SCAN on insulators without moments, the highest optical frequency at Γ, without any longitudinal shift, was typically 1.3% from the measured one (91 crystals) and the entropy at 298 K 1.2% (62), with nine in ten within about 6 and 4%, but one soft polar mode was 30% too low."}, "notes": ["The force constants are from frozen waves at 16 distinct wavevectors, on a superlattice that is at least 10 Å across.", "The LO–TO splitting is from Born charges and ε∞ found by perturbation theory with r²SCAN.", "The optical frequencies at Γ are without the shift of the longitudinal modes.", "The sums over the modes are given whether or not the crystal survives to each temperature, and leave out anharmonicity and thermal expansion.", "An instability between the calculated wavevectors could be missed, as could a weak one to a uniform strain.", "The Debye temperature is that of a Debye spectrum with the same mean frequency, and can lie far from the usual one, which rests on the sound waves.", "The dispersion's lines are in the reciprocal axes of the conventional cell, and run from Γ up to the wave that doubles the primitive cell. A point with * is interpolated, which is least sure for the lowest branches, and can make a real mode imaginary. At ζ = 0 the longitudinal modes have their shift for that direction.", "Wavevectors q are in the reciprocal axes of the conventional cell.", "The remaining notes are on the crystal's structure and ground state.", "The gap in r²SCAN is typically 20 to 30% too narrow, by our tests."], "structure": {"cell": {"a": 3.933, "b": 5.293, "c": 2.363}, "sites": [["C", "4g", 0.0493, 0.1458, 0], ["N", "4g", 0.2572, 0.6917, 0]], "relaxed_in": "r²SCAN", "starting_structure": "a calculated one from the Materials Cloud three-dimensional crystals database, as copied in the data set Massive Atomic Diversity"}, "values": {"has_imaginary_modes": false, "highest_frequency_cm-1": 1414, "optical_frequencies_at_gamma_cm-1": [298, 440, 440, 561, 631, 712, 760, 762, 830, 914, 934, 990, 1066, 1216, 1219, 1280, 1289, 1301, 1340, 1348, 1351], "highest_longitudinal_frequency_at_gamma_cm-1": 1413, "frequencies_at_zone_boundary_cm-1": {"q = (0, 1/2, 0)": [253, 253, 277, 277, 364, 364, 549, 549, 713, 713, 836, 836, 962, 962, 1037, 1037, 1217, 1217, 1283, 1283, 1321, 1321, 1360, 1360], "q = (1/2, 1/2, 0)": [259, 259, 440, 440, 479, 479, 618, 618, 627, 627, 804, 804, 896, 896, 1030, 1030, 1265, 1265, 1289, 1289, 1350, 1350, 1354, 1354], "q = (1/2, 0, 0)": [375, 375, 439, 439, 447, 447, 619, 619, 620, 620, 711, 711, 940, 940, 1027, 1027, 1264, 1264, 1291, 1291, 1320, 1320, 1391, 1391], "q = (1/2, 0, 1/2)": [439, 439, 523, 523, 561, 561, 771, 771, 814, 814, 964, 964, 998, 998, 1015, 1015, 1178, 1178, 1200, 1200, 1238, 1238, 1351, 1351], "q = (0, 1/2, 1/2)": [444, 444, 513, 513, 684, 684, 780, 780, 834, 834, 955, 955, 990, 990, 1054, 1054, 1107, 1107, 1115, 1115, 1293, 1293, 1349, 1349], "q = (0, 0, 1/2)": [471, 471, 543, 543, 686, 686, 783, 783, 790, 790, 898, 898, 1042, 1042, 1060, 1060, 1105, 1105, 1113, 1113, 1303, 1303, 1338, 1338], "q = (1/2, 1/2, 1/2)": [473, 473, 493, 493, 652, 652, 705, 705, 794, 794, 955, 955, 1015, 1015, 1019, 1019, 1175, 1175, 1192, 1192, 1262, 1262, 1331, 1331]}, "dispersion_cm-1": {"(ζ, 0, 0)": {"ζ = 0": [0, 0, 0, 298, 440, 451, 561, 631, 712, 760, 762, 875, 914, 934, 990, 1066, 1216, 1219, 1280, 1301, 1340, 1348, 1351, 1413], "ζ = 1/8*": [112, 122, 147, 313, 458, 466, 551, 618, 700, 750, 759, 874, 880, 961, 995, 1057, 1219, 1227, 1283, 1297, 1338, 1346, 1355, 1412], "ζ = 1/4*": [220, 238, 267, 373, 494, 503, 523, 579, 678, 719, 750, 811, 894, 980, 1007, 1037, 1231, 1244, 1289, 1292, 1330, 1341, 1364, 1409], "ζ = 3/8*": [314, 342, 345, 454, 482, 518, 521, 560, 673, 680, 714, 746, 914, 969, 1020, 1028, 1247, 1267, 1278, 1306, 1313, 1332, 1377, 1402], "ζ = 1/2": [375, 375, 439, 439, 447, 447, 619, 619, 620, 620, 711, 711, 940, 940, 1027, 1027, 1264, 1264, 1291, 1291, 1320, 1320, 1391, 1391]}, "(0, ζ, 0)": {"ζ = 0": [0, 0, 0, 298, 440, 440, 561, 631, 712, 762, 802, 830, 934, 978, 990, 1066, 1216, 1219, 1280, 1289, 1301, 1340, 1351, 1367], "ζ = 1/8*": [72, 82, 98, 296, 425, 444, 548, 641, 695, 758, 806, 834, 935, 985, 988, 1065, 1216, 1218, 1280, 1289, 1303, 1339, 1352, 1367], "ζ = 1/4*": [143, 156, 193, 289, 388, 452, 516, 654, 663, 749, 816, 840, 940, 983, 1001, 1059, 1216, 1218, 1280, 1287, 1307, 1335, 1354, 1365], "ζ = 3/8*": [212, 214, 274, 285, 336, 429, 510, 602, 689, 734, 827, 841, 949, 973, 1020, 1051, 1216, 1217, 1281, 1285, 1314, 1329, 1357, 1363], "ζ = 1/2": [253, 253, 277, 277, 364, 364, 549, 549, 713, 713, 836, 836, 962, 962, 1037, 1037, 1217, 1217, 1283, 1283, 1321, 1321, 1360, 1360]}, "(0, 0, ζ)": {"ζ = 0": [0, 0, 0, 298, 440, 440, 561, 631, 712, 760, 762, 830, 914, 934, 990, 1066, 1216, 1219, 1280, 1289, 1340, 1348, 1351, 1403], "ζ = 1/8*": [161, 204, 314, 361, 416, 548, 578, 710, 726, 749, 817, 831, 911, 925, 988, 1041, 1216, 1223, 1240, 1251, 1306, 1322, 1367, 1411], "ζ = 1/4": [311, 415, 442, 443, 540, 612, 718, 721, 726, 846, 849, 851, 945, 987, 1003, 1025, 1157, 1165, 1198, 1211, 1224, 1257, 1406, 1412], "ζ = 3/8*": [425, 462, 521, 540, 598, 704, 716, 755, 819, 834, 845, 920, 990, 998, 1074, 1087, 1107, 1112, 1151, 1166, 1213, 1228, 1384, 1406], "ζ = 1/2": [471, 471, 543, 543, 686, 686, 783, 783, 790, 790, 898, 898, 1042, 1042, 1060, 1060, 1105, 1105, 1113, 1113, 1303, 1303, 1338, 1338]}}, "density_of_states": {"bin_width_cm-1": 100, "percent_of_modes": [0, 0, 2, 4, 10, 7, 7, 8, 8, 11, 9, 9, 11, 12, 1]}, "mean_frequency_cm-1": 894, "mean_frequency_by_element_cm-1": {"C": 956, "N": 832}, "debye_temperature_of_the_mean_frequency_K": 1715, "widest_gap_cm-1": 0, "zero_point_energy_meV_per_atom": 166.2, "vibrational_free_energy_meV_per_atom": {"50 K": 166, "100 K": 166, "200 K": 165, "298 K": 163, "600 K": 137, "1000 K": 63}, "vibrational_entropy_J_per_K_mol_atoms": {"50 K": 0.0, "100 K": 0.2, "200 K": 1.5, "298 K": 3.8, "600 K": 12.6, "1000 K": 22.6}, "isochoric_heat_capacity_J_per_K_mol_atoms": {"50 K": 0.1, "100 K": 0.6, "200 K": 3.9, "298 K": 8.0, "600 K": 17.1, "1000 K": 21.5}, "isochoric_specific_heat_at_298_K_J_per_g_K": 0.612, "mean_on_site_force_constant_N_per_m": {"C": 708, "N": 669}, "rms_displacement_along_one_axis_at_298_K_Å": {"C": 0.045, "N": 0.048}, "rms_displacement_along_one_axis_at_0_K_Å": {"C": 0.041, "N": 0.042}, "rms_displacement_by_axis_at_298_K_Å": {"C": {"a": 0.046, "b": 0.048, "c": 0.042}, "N": {"a": 0.045, "b": 0.056, "c": 0.041}}}, "measured": ["Measured on C2N2 (Pbca): highest zone-centre phonon 2340 cm⁻¹ (20 K, Raman spectroscopy)."], "ground_state": {"method": "r²SCAN", "program": "dft", "energy_above_hull_meV_per_atom": 405, "magnetic_order": "none"}, "notes_on_the_results": {"notes": ["The zone's boundary is listed only where a wave doubles the cell. The softest mode there has 70% of its kinetic energy on N and 30% on C, and moves the atoms mostly along a. N moves furthest.", "The spectrum has no gap wider than 6 cm⁻¹."]}, "run_times": {"this_property": ["r²SCAN single point, 33 runs: from 5 s (8 atoms, 256 k-points) to 13 s (16 atoms, 128 k-points) on 4 vCPUs (AMD EPYC), summing to 5.2 min.", "r²SCAN single point, 37 runs: from 7 s (32 atoms, 64 k-points) to 18 s (64 atoms, 32 k-points) on 16 vCPUs (AMD EPYC), summing to 7.7 min.", "r²SCAN DFPT permittivity and Born charges with their ground state (8 atoms, 168 k-points, further k-points of its own for the field's response): 9 s on 4 vCPUs (AMD EPYC).", "phonopy, phonon spectrum and thermal properties from given force constants (8 atoms): 2 s on 4 vCPUs (AMD EPYC).", "phonopy, phonon density of states from given force constants (8 atoms): 2 s on 4 vCPUs (AMD EPYC).", "phonopy, phonon dispersion from given force constants (8 atoms): 2 s on 4 vCPUs (AMD EPYC).", "Together these used 2.4 vCPU-hours."]}}